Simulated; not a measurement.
{"formula": "Ag2CdPdCl6", "space_group": "P1", "property": "refractive index and optical absorption", "method": {"name": "r²SCAN+rVV10 by independent particles, moved to HSE06's gap, without excitons, local fields, phonons or spin–orbit coupling", "program": "dft", "known_error": "In our tests on 54 crystals with direct gaps over 1.2 eV, it missed the refractive index measured below the gap by 3% on average, while Abbe numbers were about a quarter too high, and absorption near the edge was often only half the measured."}, "notes": ["The onsets share the error of HSE06's gap. We have no test on such crystals, and in our tests on nine compounds of Pd, Pt or Ir without moments, none an oxide, fluoride or chloride, HSE06 missed the measured gap by 0.3 eV on average, either way.", "Coordinates of k are in the reciprocal axes of the conventional cell.", "The remaining notes are on the crystal's structure and ground state.", "r²SCAN+rVV10 puts Cu's and Ag's filled d levels too high, so such a compound's gap is typically 1 to 2 eV too narrow, and can close."], "values": {"refractive_index_at_long_wavelengths": 2.11, "electronic_permittivity": 4.45, "refractive_index_at_589_nm": 2.3, "refractive_index_at_589_nm_by_polarisation": {"at 56° from a": 1.98, "at 19° from b": 2.39, "at 24° from c": 2.5}, "birefringence_at_long_wavelengths": 0.329, "birefringence_at_589_nm": 0.525, "abbe_number": null, "onset_of_direct_absorption_at_1_per_μm_eV": 2.49, "onset_above_band_gap_eV": 0.2, "onset_of_direct_absorption_at_10_per_μm_eV": 2.64, "direct_absorption_at_589_nm_per_μm": 0, "efficiency_of_an_ideal_solar_cell_0.5_μm_thick_by_direct_absorption_percent": 11.5}, "structure": {"cell": {"a": 6.231, "b": 6.684, "c": 6.944, "alpha": 114.81, "beta": 114.57, "gamma": 90.79}, "sites": [["Ag", "1a", 0, 0, 0], ["Ag", "1a", 0.479, 0.4878, 0.9915], ["Cd", "1a", 0.692, 0.0928, 0.4269], ["Pd", "1a", 0.1846, 0.5873, 0.4175], ["Cl", "1a", 0.1109, 0.347, 0.5565], ["Cl", "1a", 0.2635, 0.816, 0.2679], ["Cl", "1a", 0.4073, 0.3509, 0.2621], ["Cl", "1a", 0.6021, 0.8729, -0.003], ["Cl", "1a", 0.7793, 0.296, 0.8527], ["Cl", "1a", 0.9539, 0.8127, 0.564]], "relaxed_in": "r²SCAN+rVV10", "starting_structure": "a calculated one from the Alexandria database"}, "ground_state": {"method": "r²SCAN+rVV10", "program": "dft", "energy_above_hull_meV_per_atom": 55, "magnetic_order": "none"}, "notes_on_the_results": {"notes": ["Every transition is moved up by 1.18 eV, which makes the least direct gap 2.48 eV, as in HSE06. The band gap in HSE06 is 2.29 eV, and without phonons nothing is absorbed between the two.", "The transition across r²SCAN+rVV10's least direct gap, at a point near k = (0.15, 0.61, −0.41), is weak: its Kane energy 2|p|²/m is 0.08 eV, as a mean over polarisations. No transition at that point up to 3.0 eV higher has a mean Kane energy of 1 eV.", "The polarisations' onsets lie close together: their spread, from where one reaches 1 per μm to where all do, is 0.06 eV.", "Up to 9 eV, the mean ε₂, smoothed by 0.1 eV, has peaks of 3.3 at 2.8 eV and 2.8 at 6.3 eV.", "The mean index rises by 0.4473 from 656 to 486 nm, for an Abbe number of 2.9, which doesn't count, since the crystal absorbs at or near those wavelengths.", "Sunlight (AM1.5G) offers 9.1 mA/cm² above the band gap of 2.29 eV, of which a film 500 nm thick on a mirror, with no reflection at its front, absorbs 6.3 by direct transitions. With only the radiative loss of a perfect absorber with that gap, a film's efficiency would be 11.5%."]}, "run_times": {"this_property": ["HSE06 single point with band energies (10 atoms, 80 k-points, bands at 6 k-points): 45 s on 16 vCPUs (Intel Xeon).", "r²SCAN+rVV10 single point with independent-particle optics (10 atoms, 80 k-points, 108 bands, k·p interpolation between the k-points): 2.2 min on 4 vCPUs (Intel Xeon).", "r²SCAN+rVV10 single point with independent-particle optics (10 atoms, 80 k-points, 1 k-point for the optics, 21 empty bands): 61 s on 4 vCPUs (Intel Xeon).", "Together these used 25 vCPU-minutes."]}}